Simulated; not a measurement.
{"formula": "Ca3NiCu2Al6", "space_group": "R-3m", "property": "Bader charges", "method": {"name": "r²SCAN, with Bader's analysis of the density", "program": "our DFT code", "known_error": "In our tests on over 100 crystals, our DFT code's and VASP's mean charges of an element differed by 0.01 e in the median, and by about 0.3 e at most, in perchlorates, where our DFT code's match a calculation with all the electrons."}, "notes": ["Sites are numbered by element in the order of the structure's list, and are given only where an element's atoms differ by 0.05 e or more.", "A Bader charge is not an oxidation state: in a salt it's usually smaller, and in an alloy it also counts how the atoms share the space.", "Our own script averages the atoms' charges, and gives any maximum of the density on a bond between two like atoms of a non-metal or metalloid to those atoms.", "Electrons between the atoms, as in an electride, count as an atom's unless the density has a maximum there."], "values": {"mean_charges_e": {"Ca": 1.3, "Ni": -1.45, "Cu": -1.62, "Al": 0.13}, "charges_of_unlike_sites_e": {"Ca1": 1.36, "Ca2": 1.28}, "mean_basin_volumes_Å3": {"Ca": 13.8, "Ni": 23.0, "Cu": 22.2, "Al": 18.1}}, "structure": {"cell": {"a": 5.482, "c": 25.078}, "sites": [["Ca", "3a", 0, 0, 0], ["Ca", "6c", 0, 0, 0.1443], ["Ni", "3b", 0, 0, 0.5], ["Cu", "6c", 0, 0, 0.3339], ["Al", "18h", 0.1649, 0.8351, 0.4138]], "relaxed_in": "r²SCAN", "starting_structure": "a calculated one from the Open Quantum Materials Database"}, "ground_state": {"method": "r²SCAN", "program": "our DFT code", "energy_above_hull_meV_per_atom": 46, "magnetic_order": "none"}, "run_times": {"this_property": ["Our DFT code, r²SCAN single point with Bader charges (12 atoms, 500 k-points): 49 s on 4 vCPUs (AMD EPYC)."]}}